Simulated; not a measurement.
{"title": "A matched pair for the selective deposition of Mo: Mo(CO)₆, with no inhibitor, on Cu(111) and on SiO₂", "precursor": "Mo(CO)₆ [hexacarbonylmolybdenum]", "co-reactant": "H₂ [hydrogen]", "series": ["Selective deposition: Mo(CO)₆ [hexacarbonylmolybdenum], with no inhibitor, on two surfaces. The first is each member in turn, and the second is amorphous SiO₂ with 4.1 OH per nm²", "Selective deposition: each precursor, with no inhibitor, on two surfaces. The first is bare Cu(111), and the second is amorphous SiO₂ with 4.1 OH per nm²"], "method": "Plane-wave PAW DFT, on periodic slabs. Learned potentials quenched any glass and proposed the poses and paths, and r²SCAN+rVV10 refined the lowest, so it gives the structures, bond lengths and charges. The other functionals' energies are single points on those structures, with hybrids only where the slab has a gap. A lower pose or path may exist, and only a few sorts of first reaction were searched.", "known_errors": "Such calculations failed our test of whether they predict a measured selectivity. A kinetic rule, which we fixed beforehand, turned their energies into a call of growth on one surface, on the other, or with no selectivity. It was right for 22 of 50 published cases (44%), where always saying “no selectivity” is right for 25. Of the 25 selective cases it got 6 and had 3 backwards, and it called 9 of the other 25 selective. Where all the functionals agreed it was right for 19 of 38. On 24 further cases it got 11, as does that same guess. This tests the slabs, the energies and that rule together, and says nothing of any one energy's accuracy. The simpler comparisons of rates that are given here weren't tested themselves, and neither they nor the methods' agreement should be read as a forecast of whether or where a film grows. Each surface is one small, ideal patch, which is taken to stay as it is. A rate is that of the most reactive site that was found, however scarce, so a face with few such sites can seem as reactive as one with many. Steps, grain boundaries, dirt, later reactions, the precursor's decomposition in the gas and the growth of nuclei are left out, so a ratio of first steps' rates isn't a film's selectivity. This method's transition states missed our check against measurements: r²SCAN+rVV10 put 18 of 19, mostly of small molecules on silicon and metals, lower against the gas than experiments do, and was off by 0.38 eV on average (76% of their mean size, or 3.7 decades in a rate at 250 °C), and rev-vdW-DF2 by 0.30 eV (59%). A second check judged r²SCAN+rVV10's mean errors by pass marks that we fixed beforehand. Its measurements are mostly of small molecules, and its desorptions mostly of weakly bound ones, near 200 K. The 55 free-energy barriers to desorption from metals were 22% off, mostly too high, which passes, but is no better than guessing one value for all (rev-vdW-DF2 was 30% off, mostly too low, and misses). Without Au and Ag r²SCAN+rVV10's error is 32%, which would miss. The 31 on bare oxides and graphite were 18% off, which passes (rev-vdW-DF2 was 29% off, and misses). The 20 prefactors of desorption were 1.5 decades off, mostly too high, which only just passes, but is no better than guessing one value for all. The 16 free-energy barriers to a first reaction on metals were 26% off, mostly too low, which misses (rev-vdW-DF2 was 26% off, mostly too low, and misses). The 14 free-energy barriers to a layer's decomposition on metals were 51% off, mostly too high, which misses, and is no better than guessing one value for all (rev-vdW-DF2 was 50% off, and misses). The worst was four times too high, in a perfect layer that left its fragments no free site, and 3 more layers gave no value. The 10 chances that a precursor reacts at a collision were 4.2 decades off, too high in 8, which misses, and is no better than guessing one value for all (rev-vdW-DF2 was 4.0 decades off, too high in 8, and misses). About half of those references are our estimates from the dose that saturates a face, whereas the calculation is for its best site. The 12 chances that H₂ or CH₄ reacts at a collision with a metal were 1.6 decades off, too high in 12, which passes (rev-vdW-DF2 was 1.0 decades off, too high in 10, and passes). The 43 full layers' densities were 27% off, which misses. On metals the outcome was right for 42 of 43 molecules that react on heating, and 18 of 27 that leave whole, which misses. Another 5 of its slowest cases hadn't ended. No rate was checked for a precursor of Mo, Ru or Hf, on a native oxide, or for any precursor on a layer. The SiO₂ slab isn't in its lowest form. The values here count from the slab as it was prepared, unless they say otherwise.", "definitions": "Energies are electronic ones, in eV, with no zero-point term. A binding energy, a top and a reaction energy count from the surface and the molecule apart, and are negative where they lie lower. A reaction's top is its highest saddle, or what stands in for one, and its products may lie higher still. Its barrier is that top above the whole molecule's bound state, as it's given. No barrier was searched between that state and the gas or a path's start, so the desorption barrier is taken as the binding's size. A reaction's values are those of the site where its path was followed, and its product may lie lower at another. A table of the fastest reaction's rates takes each method's own fastest at each temperature. A star marks what is bound to the surface, and ·H a molecule or ligand that has taken up a hydrogen.", "rates": {"about": "Rates are by transition-state theory, from each named method's energies on r²SCAN+rVV10's structures, with a value for each temperature. The spread is the range of the methods' logarithms. rev-vdW-DF2 and optB88-vdW are close kin, so their agreement shows little. Gases are ideal, with their translation, rigid rotation, symmetry number and spin. Calculated vibrations are r²SCAN+rVV10's harmonic ones, of the whole molecule and of the surface's light atoms that it engages. A small imaginary one counts as real, and any under 50 cm⁻¹ is raised to that. Every site is taken to cover 0.2 nm², to match the calculated one, to ignore its neighbours and to trap each molecule that strikes it while it's empty. Desorption follows from that by detailed balance. “At once” marks a constant over kT/h, about 10¹³ s⁻¹, where this theory fails and no spread is given. A reaction's rate is how fast an unreacted site is converted for good, if that were its only reaction. A product can fall back until its by-product leaves, or until a further step uses it up, which is assumed to take a second. Only the time that a site spends unreacted is counted, so a rate can exceed that step's. A reaction with no barrier, whose product lies below the bound molecule, is taken straight from the gas, with no wait as that molecule, so its rate is an upper limit. An H atom that splits off an arriving molecule on a metal is assumed not to return. The rate includes the wait for a molecule, so it can't exceed the collisions, and methods that all reach that limit may still differ on the barrier. Tunnelling, other conformers and a weakly bound molecule's free gliding are left out, so the spread isn't the whole error. These are single steps on an ideal face, and not rates of growth.", "celsius": [150, 250, 350], "pressures_Pa": {"precursor": 10, "co-reactant": 100}}, "surfaces": {"Cu(111)": {"is": "bare Cu(111)", "work_function_eV": {"r²SCAN+rVV10": 4.93}}, "SiO₂": {"is": "amorphous SiO₂ with 4.1 OH per nm²", "note": "This is one patch of 1.5 nm² of one glass, whose sites differ from each other and from other patches'. It has strained small rings, and hollows about 5 Å deep.", "slab's_band_edges_from_the_vacuum_eV": {"r²SCAN+rVV10": {"highest_filled": -8.15, "lowest_empty": -1.93}, "HSE06-D3(BJ)": {"highest_filled": -9.09, "lowest_empty": -1.75}}}}, "precursor_on_the_clean_surfaces": {"Cu(111)": {"cell": "0.88 nm², 64 atoms before the gas, 4×4 k-points and 540 eV", "whole_molecule": {"held_by": "3 bonds between its C and the face's Cu and 3 bonds between its Mo and the face's Cu", "shortest_distances_Å": {"its C to the face's Cu": 1.96, "its Mo to the face's Cu": 2.84}, "its_most_stretched_bond": "Mo–C, by 9%", "bader_charge_of_the_bound_molecule_e": -0.49, "binding_energy_eV": {"r²SCAN+rVV10": -0.66, "rev-vdW-DF2": -0.03, "optB88-vdW": 0.0, "spread": "0.66 eV (100%)"}, "vibrations": "calculated", "desorption": {"log10_prefactor_per_second_at_250_C": 17.1, "log10_rate_constant_per_second": {"r²SCAN+rVV10": [9.8, 11.2, 12.2], "rev-vdW-DF2": ["at once", "at once", "at once"], "optB88-vdW": ["at once", "at once", "at once"]}}}, "fastest_reaction_by_r²SCAN+rVV10_at_250_C": {"equation": "Mo(CO)₆ → Mo(CO)₅* + CO*", "doubts": ["Some of these results are doubtful; see the notes after them."], "sort": "scission of its Mo–CO bond", "bader_charge_of_the_gas's_atoms_at_its_end_e": -0.57, "reaction_energy_eV": {"r²SCAN+rVV10": -1.76, "rev-vdW-DF2": -1.13, "optB88-vdW": -1.16, "spread": "0.63 eV (36%)"}, "vibrations": "calculated", "notes_on_the_results": {"doubts": ["No barrier was found on the path to its product. By r²SCAN+rVV10 at 250 °C its product mostly falls back, so its rate rests on the assumed further step, and would be higher if that is quicker, as when its parts move apart on the metal or one of them desorbs."]}}}, "SiO₂": {"cell": "1.45 nm², 101 atoms before the gas, 1×1 k-points and 540 eV", "whole_molecule": {"held_by": "2 hydrogen bonds between its O and the face's H", "shortest_distances_Å": {"its O to the face's H": 1.9}, "bader_charge_of_the_bound_molecule_e": 0.0, "binding_energy_eV": {"r²SCAN+rVV10": -0.76, "rev-vdW-DF2": -0.64, "optB88-vdW": -0.95, "HSE06-D3(BJ)": -0.89, "ωB97M-V": -0.78, "spread": "0.31 eV (41%)"}, "vibrations": "calculated", "desorption": {"log10_prefactor_per_second_at_250_C": 17.6, "log10_rate_constant_per_second": {"r²SCAN+rVV10": [9.9, 11.4, 12.3], "rev-vdW-DF2": [11.3, 12.5, "at once"], "optB88-vdW": [7.5, 9.5, 10.8], "HSE06-D3(BJ)": [8.3, 10.1, 11.3], "ωB97M-V": [9.6, 11.1, 12.2], "spread": [3.8, 3.0, null]}}}, "fastest_reaction_by_r²SCAN+rVV10_at_250_C": {"equation": "Mo(CO)₆ → Mo(CO)₅* + CO", "sort": "loss of its CO to the gas", "lengths_at_its_top_Å": {"Mo–C, parting": 3.02, "Mo–O, forming": 2.88}, "barrier_eV": {"r²SCAN+rVV10": 1.13, "rev-vdW-DF2": 1.16, "optB88-vdW": 1.09, "HSE06-D3(BJ)": 1.14, "ωB97M-V": 0.99, "spread": "0.17 eV (15%)"}, "top_eV": {"r²SCAN+rVV10": 0.37, "rev-vdW-DF2": 0.52, "optB88-vdW": 0.14, "HSE06-D3(BJ)": 0.25, "ωB97M-V": 0.22, "spread": "0.38 eV (103%)"}, "reaction_energy_with_the_by_product_in_the_gas_eV": {"r²SCAN+rVV10": 0.25, "rev-vdW-DF2": 0.41, "optB88-vdW": 0.06, "HSE06-D3(BJ)": 0.16, "ωB97M-V": 0.05, "spread": "0.36 eV (144%)"}, "desorption_barrier_of_the_by_product_eV": {"r²SCAN+rVV10": 0.11, "rev-vdW-DF2": 0.09, "optB88-vdW": 0.14, "HSE06-D3(BJ)": 0.12, "ωB97M-V": 0.11, "spread": "0.05 eV (45%)"}, "vibrations": "calculated", "log10_prefactor_per_second_at_250_C": 13.3}}}, "co_reactant_on_the_clean_surface": {"Cu(111)": {"cell": "0.88 nm², 64 atoms before the gas, 4×4 k-points and 510 eV", "whole_molecule": {"held_by": "no bond or hydrogen bond, going by distances", "shortest_distances_Å": {"its H to the face's Cu": 2.99}, "bader_charge_of_the_bound_molecule_e": -0.01, "binding_energy_eV": {"r²SCAN+rVV10": -0.04, "rev-vdW-DF2": -0.04, "optB88-vdW": -0.06, "spread": "0.02 eV"}, "vibrations": "calculated", "desorption": {"log10_prefactor_per_second_at_250_C": 11.4, "log10_rate_constant_per_second": {"r²SCAN+rVV10": [11.9, 11.8, 11.7], "rev-vdW-DF2": [12.0, 11.9, 11.8], "optB88-vdW": [11.8, 11.7, 11.6], "spread": [0.2, 0.2, 0.2]}}}, "fastest_reaction_by_r²SCAN+rVV10_at_250_C": {"equation": "H₂ → H* + H*", "doubts": ["Some of these results are doubtful; see the notes after them."], "sort": "scission of its H–H bond", "lengths_at_its_top_Å": {"H–H, parting": 0.91}, "bader_charge_of_the_gas's_atoms_at_its_end_e": -0.6, "barrier_eV": {"r²SCAN+rVV10": 0.37, "rev-vdW-DF2": 0.57, "optB88-vdW": 0.68, "spread": "0.31 eV (84%)"}, "top_eV": {"r²SCAN+rVV10": 0.33, "rev-vdW-DF2": 0.53, "optB88-vdW": 0.62, "spread": "0.29 eV (88%)"}, "reaction_energy_eV": {"r²SCAN+rVV10": -0.73, "rev-vdW-DF2": -0.38, "optB88-vdW": -0.28, "spread": "0.45 eV (62%)"}, "vibrations": "calculated", "log10_prefactor_per_second_at_250_C": 9.6, "notes_on_the_results": {"doubts": ["By r²SCAN+rVV10 at 250 °C its H could return within a second, so its rate holds only if that H is carried off.", "Its reaction energy is that of a lower form of the product, to which no way was calculated."]}}, "log10_rate_of_the_fastest_reaction_per_site_per_second": {"r²SCAN+rVV10": [0.7, 1.4, 1.8], "rev-vdW-DF2": [-1.7, -0.6, 0.2], "optB88-vdW": [-2.8, -1.5, -0.6], "spread": [3.5, 2.9, 2.4]}}}, "co_reactant_on_what_the_precursor_leaves_at_250_C": {"SiO₂": {"the_fragment": "It's the product of Mo(CO)₆ → Mo(CO)₅* + CO. The fragment is taken as given. By r²SCAN+rVV10 at 250 °C and 10 Pa it forms at 10^-4.7 s⁻¹ for each site. An atom that is called the face's may be the fragment's.", "cell": "1.45 nm², 112 atoms before the gas, 1×1 k-points and 540 eV", "doubts": ["Some of these results are doubtful; see the notes after them."], "whole_molecule": {"held_by": "no bond or hydrogen bond, going by distances", "shortest_distances_Å": {"its H to the face's Si": 3.43}, "bader_charge_of_the_bound_molecule_e": 0.0, "binding_energy_eV": {"r²SCAN+rVV10": -0.07, "rev-vdW-DF2": -0.12, "optB88-vdW": -0.1, "HSE06-D3(BJ)": -0.1, "ωB97M-V": -0.05, "spread": "0.07 eV"}, "vibrations": "calculated", "desorption": {"log10_prefactor_per_second_at_250_C": 11.3, "log10_rate_constant_per_second": {"r²SCAN+rVV10": [11.5, 11.5, 11.5], "rev-vdW-DF2": [10.9, 11.0, 11.0], "optB88-vdW": [11.2, 11.2, 11.2], "HSE06-D3(BJ)": [11.1, 11.2, 11.2], "ωB97M-V": [11.7, 11.7, 11.6], "spread": [0.8, 0.7, 0.6]}}}, "fastest_reaction_by_r²SCAN+rVV10_at_250_C": {"equation": "Mo(CO)₅* + H₂ → Mo(CO)₅(H₂), which leaves the face", "sort": "displacement of the whole fragment from the face", "lengths_at_its_top_Å": {"Mo–O, parting": 3.05, "Mo–H, forming": 2.65}, "barrier_eV": {"r²SCAN+rVV10": 0.42, "rev-vdW-DF2": 0.44, "optB88-vdW": 0.45, "HSE06-D3(BJ)": 0.39, "ωB97M-V": 0.41, "spread": "0.06 eV (14%)"}, "top_eV": {"r²SCAN+rVV10": 0.35, "rev-vdW-DF2": 0.31, "optB88-vdW": 0.36, "HSE06-D3(BJ)": 0.29, "ωB97M-V": 0.36, "spread": "0.07 eV (20%)"}, "reaction_energy_with_the_by_product_in_the_gas_eV": {"r²SCAN+rVV10": 0.83, "rev-vdW-DF2": 0.69, "optB88-vdW": 1.06, "HSE06-D3(BJ)": 0.88, "ωB97M-V": 0.79, "spread": "0.37 eV (45%)"}, "desorption_barrier_of_the_by_product_eV": {"r²SCAN+rVV10": 0.82, "rev-vdW-DF2": 0.72, "optB88-vdW": 0.97, "HSE06-D3(BJ)": 0.97, "ωB97M-V": 0.81, "spread": "0.25 eV (30%)"}, "vibrations": "calculated", "log10_prefactor_per_second_at_250_C": 10.7}, "log10_rate_of_the_fastest_reaction_per_site_per_second": {"r²SCAN+rVV10": [0.0, 1.2, 1.9], "rev-vdW-DF2": [0.7, 1.6, 2.2], "optB88-vdW": [-2.5, -0.1, 1.4], "HSE06-D3(BJ)": [-0.3, 1.5, 2.3], "ωB97M-V": [0.1, 1.2, 1.9], "spread": [3.2, 1.7, 0.9]}, "other_reactions": [{"equation": "Mo(CO)₅* + H₂ → Mo(CO)₄(H₂)* + CO", "doubts": ["Some of these results are doubtful; see the notes after them."], "r²SCAN+rVV10": {"top_eV": 1.08, "reaction_energy_with_the_by_product_in_the_gas_eV": 0.98}, "notes_on_the_results": {"doubts": ["Its saddle is DFT's version of a proposed path's top, and wasn't joined to the reactants and the product, so a higher one may lie on the way."]}}], "notes_on_the_results": {"doubts": ["D3's coefficients for Mo switch near these structures, by a step of about 0.08 eV for each such atom, so HSE06-D3(BJ)'s values are less sure."]}}}, "comparison": {"about": "These are calculated steps on ideal slabs, and no forecast of whether or where a film grows, even where the methods agree. A rule that we built on such steps called 22 of 50 published cases of selective deposition rightly (44%), where always saying “no selectivity” gets 25. What follows comes from the same states as the rates above. The precursor's uptake is how often an empty site gains it for at least a second. Where the bound molecule stays that long, every collision is assumed to count, less any that a calculated saddle before that state turns back. Otherwise it's the collisions times the chance of its likeliest reaction that leaves its central atom there. It has a range where a product can fall back or carry that atom off, or where the whole molecule, if it ignored its neighbours, would fill most sites but leaves within a second, as the further step that uses that state up takes a second or no time. Where r²SCAN+rVV10 has a by-product leave within that second, its calculated exit is the further step, and gives no range.", "log10_of_the_precursor's_uptake_on_Cu(111)_over_that_on_SiO₂": {"r²SCAN+rVV10": [9.9, 8.0, "4.7 to 8.1"], "rev-vdW-DF2": ["7.3 to 11.6", "3.5 to 10.3", "0.9 to 9.3"], "optB88-vdW": ["3.1 to 7.1", "0.1 to 6.6", "-2.0 to 6.2"], "spread": [6.8, 7.9, 6.7]}, "at_250_C": "By r²SCAN+rVV10, on Cu(111) the precursor is taken up by reacting (Mo(CO)₆ → Mo(CO)₅* + CO*), at about 10^3 s⁻¹. On Cu(111) DFT didn't search for a barrier on the way to that path's start, so the rate may be too high. On SiO₂ the precursor is taken up by reacting (Mo(CO)₆ → Mo(CO)₅* + CO), at about 10^-5 s⁻¹. Its calculated uptake is at least tenfold faster on Cu(111) by r²SCAN+rVV10 and rev-vdW-DF2, but left undecided between the two by optB88-vdW."}, "run_times": {"about": "Measured hours of all the calculations that this pair draws on, most of which other records share. A card is a GPU.", "programs": ["dft", "dft", "PET-MAD-S 1.6.0", "dft-python", "simple-dftd3 1.7"], "r²SCAN+rVV10": {"core_hours": 380.09}, "rev-vdW-DF2": {"core_hours": 19.48}, "optB88-vdW": {"core_hours": 20.09}, "HSE06-D3(BJ)": {"core_hours": 7.72, "card_hours": 0.04}, "ωB97M-V": {"core_hours": 40.62, "card_hours": 0.08}, "searches, and other runs": {"core_hours": 102.14, "card_hours": 0.09}}}